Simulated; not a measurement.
{"material": "TiN on GaSb(001)", "family": "semiconductors under one contact", "design": {"semiconductor": "GaSb", "face": "(001)", "contact": "TiN"}, "name": "TiN on GaSb(001)", "semiconductor": "GaSb", "semiconductor_face": "(001)", "contact": "TiN", "contact_structure": "rock salt", "contact_space_group": "Fm-3m", "spin": "none, so any magnetic order is left out", "terminating_element": null, "segregated_element": null, "method": "Periodic cells of alternating semiconductor and contact, each with two interfaces and its own orientation of the contact, which takes the strain. The learned potential PET-MAD chose each cell's endings and arrangement. Our DFT code then relaxed all but the semiconductor's middle in r²SCAN (PAW, 480 eV). A barrier joins r²SCAN's Fermi level to the bulk's HSE06 band edges through the electrostatic potential in that middle, with spin–orbit coupling in the valence edge. It and the interface energy are means of the cell's two interfaces. The interface energy is against the bulk semiconductor and the strained contact, whose strain energy is the learned potential's, at the chemical potentials given, which are in the middle of any range that is left free, and against the pure element for any added atoms. That with no reservoir has each cell at the potentials that favour it least, of those that the two crystals allow. A relaxation has settled once its forces are under 0.12 eV/Å and the next step promises under 0.03 eV, or once they are under 0.35 eV/Å and two steps have gained under 0.03 eV.", "check_against_measurements": {"summary": "The calculated electron barriers were compared with 84 published values, for cleanly laid metals and a few silicides on 16 semiconductors, and their difference between two semiconductors under one contact was 0.42 eV off (root mean square), or 0.38 eV without two partly finished cases. Diamond, SiC, GaN and ZnO were then set aside, as their barriers had been 0.6 to 1.2 eV off in separate checks of changing the contact, and on the other eleven it was 0.30 eV off, against 0.58 eV for predicting none, with barriers that were 0.16 eV too low on average, and nearly 0.4 eV on ZnS, ZnTe and CdTe. The difference between two contacts on one III–V crystal was worse than predicting none, and so was that between two nitrides or other such compounds on Si or Ge. On Ge, counting a later comparison, six of the seven contacts that were calculated under 0.35 eV measure 0.49 to 0.60. The ordered alloys, InAs, GaSb, AlSb, AlP, BP, BAs, BeTe, CdSe, the polar faces of CdS, compound contacts on any of these but Si and Ge, hole barriers, interface energies and the effect of changing the face are unchecked.", "properties": {"electron barrier": {"bar": "missed, with an error in a change of 0.42 eV, against a bar of 0.40 and 1.50 for predicting no change, once two partly finished cases are counted", "least_change_taken_as_resolved": "0.45 eV"}}, "failed": {"a barrier's change between two contacts on one III–V crystal": "an error in a change of 0.22 eV, against a bar of 0.40 and 0.17 for predicting no change", "a barrier's change between two nitrides or other such compounds on Si or Ge": "an error in a change of 0.36 eV, against a bar of 0.40 and 0.26 for predicting no change"}}, "notes": ["every interface is clean and at 0 K; the search lets the outer 3 to 4 Å of each crystal mix, which for a reactive metal can take up most or all of the contact, as that may be only 11 Å thick", "the search is short and can miss the lowest arrangement, and the barriers have no image lowering or band bending", "the k-mesh is shifted to leave out the zone's centre, so states at a band's very edge aren't sampled; a negative barrier means that the Fermi level lies in the band, and its size is rough", "VASP supplied the band edges' small steps from the k-mesh to the true extrema, and the spin–orbit shift"], "caution": "Some of these results are doubtful; see the notes after them.", "electron_barrier_eV": 0.38, "hole_barrier_eV": 0.16, "hse06_band_gap_eV": 0.54, "interface_energy_J_per_m2": 1.36, "interface_energy_with_no_reservoir_J_per_m2": 1.46, "values_are": "means over the cells", "cells_without_a_result": 0, "barrier_standard_error_eV": 0.1, "barrier_standard_error_is": "from the 0.14 eV by which such a contact's cells usually scatter", "chemical_potentials_against_the_elements_eV": {"Ga": -0.23, "Sb": -0.23, "Ti": -1.95, "N": -1.95}, "cells": [{"contact_face": "(100)", "contact_strains_percent": [2.5, 2.5], "area_angstrom2": 37.6, "formula": "Ga16N28Sb18Ti28", "electron_barrier_eV": 0.41, "hole_barrier_eV": 0.13, "interface_energy_J_per_m2": 1.57, "k_mesh": [4, 4, 1], "largest_force_eV_per_angstrom": 0.076, "relaxation_settled": true, "thickest_mixed_layer_angstrom": 0.0, "contact_atoms": 56, "contact_atoms_over_3.6_angstrom_from_the_semiconductors": 50, "structure_from_the_learned_potential": {"lattice_angstrom": [[4.336, 4.336, 0.0], [-4.336, 4.336, 0.0], [0.001, -0.006, 42.916]], "species": ["N", "N", "N", "N", "Ti", "Ti", "Ti", "Ti", "Ti", "Ti", "N", "Ti", "Ti", "N", "N", "N", "Sb", "Sb", "Ga", "Ga", "Sb", "Sb", "Ga", "Ga", "Sb", "Sb", "Ga", "Ga", "Sb", "Sb", "Ga", "Ga", "Sb", "Sb", "Ga", "Ga", "Sb", "Sb", "Ga", "Ga", "Sb", "Sb", "Ga", "Ga", "Sb", "Sb", "Ga", "Ga", "Sb", "Sb", "N", "N", "N", "Ti", "Ti", "N", "Ti", "Ti", "Ti", "Ti", "Ti", "Ti", "N", "N", "N", "N", "N", "N", "N", "N", "Ti", "Ti", "Ti", "Ti", "N", "N", "N", "N", "Ti", "Ti", "Ti", "Ti", "N", "N", "N", "N", "Ti", "Ti", "Ti", "Ti"], "cartesian_positions_angstrom": [[2.169, 4.342, -18.0], [-2.174, 4.342, -18.0], [-0.002, 6.513, -17.994], [-0.002, 2.174, -17.994], [-0.004, 4.343, -18.034], [2.162, 2.176, -18.018], [2.165, 6.512, -18.017], [4.333, 4.346, -18.009], [-2.173, 4.343, -16.023], [2.169, 4.343, -16.023], [-0.003, 4.346, -15.978], [-0.002, 6.502, -15.939], [-0.002, 2.184, -15.938], [2.167, 6.514, -15.916], [2.167, 2.177, -15.917], [4.334, 4.346, -15.875], [0.003, 2.837, -13.026], [0.002, 5.844, -13.029], [-2.166, 2.171, -11.542], [2.173, 2.172, -11.539], [-2.268, 4.338, -9.978], [2.272, 4.34, -9.975], [0.0, 4.338, -8.535], [-4.334, 4.338, -8.35], [0.0, 2.209, -6.902], [0.0, 6.466, -6.902], [-2.168, 2.168, -5.366], [2.168, 2.168, -5.366], [-2.168, 4.336, -3.833], [2.168, 4.336, -3.833], [0.0, 0.0, -2.3], [0.0, 4.336, -2.3], [0.0, 2.168, -0.766], [0.0, 6.504, -0.766], [-2.168, 2.168, 0.766], [2.168, 2.168, 0.766], [-2.168, 4.336, 2.3], [2.168, 4.336, 2.3], [0.0, 0.0, 3.833], [0.0, 4.336, 3.833], [0.0, 2.168, 5.366], [0.0, 6.504, 5.366], [-2.168, 2.164, 6.965], [2.168, 2.166, 6.855], [-2.171, 4.42, 8.446], [2.164, 4.246, 8.448], [4.333, 4.329, 10.012], [-0.005, 4.33, 10.011], [-0.667, 2.16, 11.497], [0.662, 6.496, 11.498], [2.163, 2.167, 14.346], [4.331, 4.335, 14.388], [-0.005, 4.335, 14.389], [0.002, 6.501, 14.413], [-0.013, 2.166, 14.414], [2.162, 6.503, 14.45], [2.163, 4.329, 14.497], [-2.174, 4.336, 14.498], [2.161, 2.168, 16.483], [4.326, 4.333, 16.491], [-0.005, 4.334, 16.491], [2.16, 6.499, 16.508], [-0.007, 6.502, 16.468], [-0.004, 2.166, 16.468], [2.162, 4.33, 16.473], [-2.174, 4.336, 16.472], [4.332, 4.335, 18.604], [2.164, 6.503, 18.61], [2.164, 2.166, 18.6], [-0.005, 4.335, 18.603], [-2.174, 4.34, 18.568], [-0.002, 2.168, 18.572], [-0.01, 6.504, 18.573], [2.162, 4.332, 18.568], [-0.003, 6.504, 20.694], [2.165, 4.336, 20.695], [-2.171, 4.336, 20.695], [-0.003, 2.168, 20.694], [2.164, 6.505, 20.697], [4.332, 4.337, 20.696], [-0.005, 4.337, 20.694], [2.163, 2.169, 20.694], [-0.002, 4.336, 22.779], [2.166, 2.168, 22.785], [2.166, 6.505, 22.786], [4.334, 4.336, 22.79], [2.168, 4.338, 22.824], [-0.004, 6.51, 22.819], [-0.004, 2.166, 22.819], [-2.176, 4.338, 22.824]]}, "structure_relaxed_in_r2scan": {"lattice_angstrom": [[4.336, 4.336, 0.0], [-4.336, 4.336, 0.0], [-0.004, -0.009, 42.826]], "species": ["N", "N", "N", "N", "Ti", "Ti", "Ti", "Ti", "Ti", "Ti", "N", "Ti", "Ti", "N", "N", "N", "Sb", "Sb", "Ga", "Ga", "Sb", "Sb", "Ga", "Ga", "Sb", "Sb", "Ga", "Ga", "Sb", "Sb", "Ga", "Ga", "Sb", "Sb", "Ga", "Ga", "Sb", "Sb", "Ga", "Ga", "Sb", "Sb", "Ga", "Ga", "Sb", "Sb", "Ga", "Ga", "Sb", "Sb", "N", "N", "N", "Ti", "Ti", "N", "Ti", "Ti", "Ti", "Ti", "Ti", "Ti", "N", "N", "N", "N", "N", "N", "N", "N", "Ti", "Ti", "Ti", "Ti", "N", "N", "N", "N", "Ti", "Ti", "Ti", "Ti", "N", "N", "N", "N", "Ti", "Ti", "Ti", "Ti"], "cartesian_positions_angstrom": [[2.171, 4.344, -17.959], [-2.173, 4.344, -17.959], [0.001, 6.512, -17.96], [-0.001, 2.175, -17.96], [-0.001, 4.345, -18.004], [2.169, 2.175, -18.008], [2.167, 6.512, -18.006], [4.336, 4.342, -18.002], [-2.18, 4.342, -16.018], [2.18, 4.345, -16.018], [-0.0, 4.344, -15.976], [-0.004, 6.492, -15.9], [0.002, 2.194, -15.901], [2.168, 6.512, -15.928], [2.168, 2.176, -15.925], [4.336, 4.344, -15.89], [0.001, 2.856, -12.99], [0.002, 5.824, -12.99], [-2.166, 2.171, -11.508], [2.17, 2.171, -11.508], [-2.275, 4.339, -9.955], [2.276, 4.338, -9.955], [0.001, 4.338, -8.531], [-4.335, 4.338, -8.325], [0.0, 2.21, -6.898], [0.0, 6.464, -6.899], [-2.168, 2.168, -5.366], [2.168, 2.168, -5.366], [-2.168, 4.336, -3.833], [2.168, 4.336, -3.833], [0.0, 0.0, -2.3], [0.0, 4.336, -2.3], [0.0, 2.168, -0.766], [0.0, 6.504, -0.766], [-2.168, 2.168, 0.766], [2.168, 2.168, 0.766], [-2.168, 4.336, 2.3], [2.168, 4.336, 2.3], [0.0, 0.0, 3.833], [0.0, 4.336, 3.833], [0.0, 2.168, 5.366], [0.0, 6.504, 5.366], [-2.168, 2.167, 6.964], [2.168, 2.167, 6.84], [-2.169, 4.425, 8.435], [2.167, 4.245, 8.435], [4.335, 4.335, 9.993], [-0.001, 4.334, 9.992], [-0.684, 2.167, 11.482], [0.682, 6.502, 11.481], [2.165, 2.167, 14.391], [4.332, 4.335, 14.426], [-0.003, 4.335, 14.429], [0.016, 6.505, 14.401], [-0.023, 2.164, 14.401], [2.164, 6.503, 14.476], [2.163, 4.322, 14.521], [-2.17, 4.347, 14.52], [2.164, 2.165, 16.505], [4.335, 4.336, 16.511], [-0.006, 4.334, 16.51], [2.165, 6.506, 16.508], [-0.004, 6.502, 16.463], [-0.002, 2.168, 16.463], [2.165, 4.331, 16.462], [-2.172, 4.339, 16.462], [4.332, 4.334, 18.597], [2.165, 6.502, 18.602], [2.165, 2.167, 18.595], [-0.003, 4.335, 18.594], [-2.172, 4.331, 18.534], [-0.009, 2.164, 18.588], [0.002, 6.505, 18.589], [2.165, 4.339, 18.534], [-0.006, 6.505, 20.667], [2.166, 4.334, 20.666], [-2.172, 4.336, 20.666], [-0.002, 2.164, 20.666], [2.164, 6.503, 20.671], [4.333, 4.335, 20.662], [-0.004, 4.335, 20.663], [2.165, 2.167, 20.673], [-0.004, 4.334, 22.73], [2.164, 2.167, 22.736], [2.164, 6.503, 22.738], [4.332, 4.335, 22.738], [2.161, 4.334, 22.798], [-0.006, 6.498, 22.745], [-0.001, 2.172, 22.744], [-2.168, 4.335, 22.798]]}}, {"contact_face": "(100)", "contact_strains_percent": [-3.4, -3.4], "area_angstrom2": 75.2, "formula": "Ga32N63Sb36Ti63", "electron_barrier_eV": 0.35, "hole_barrier_eV": 0.19, "interface_energy_J_per_m2": 1.15, "k_mesh": [4, 4, 1], "largest_force_eV_per_angstrom": 0.042, "relaxation_settled": true, "thickest_mixed_layer_angstrom": 0.0, "contact_atoms": 126, "contact_atoms_over_3.6_angstrom_from_the_semiconductors": 106, "structure_from_the_learned_potential": {"lattice_angstrom": [[8.672, 0.0, 0.0], [0.0, 8.672, 0.0], [-2.889, 4.336, 43.397]], "species": ["N", "N", "N", "N", "N", "Ti", "Ti", "Ti", "Ti", "N", "N", "N", "N", "Ti", "Ti", "Ti", "Ti", "Ti", "Ti", "Ti", "Ti", "Ti", "Ti", "N", "N", "Ti", "Ti", "Ti", "Ti", "N", "N", "N", "N", "N", "N", "N", "Sb", "Sb", "Sb", "Sb", "Ga", "Ga", "Ga", "Ga", "Sb", "Sb", "Sb", "Sb", "Ga", "Ga", "Ga", "Ga", "Sb", "Sb", "Sb", "Sb", "Ga", "Ga", "Ga", "Ga", "Sb", "Sb", "Sb", "Sb", "Ga", "Ga", "Ga", "Ga", "Sb", "Sb", "Sb", "Sb", "Ga", "Ga", "Ga", "Ga", "Sb", "Sb", "Sb", "Sb", "Ga", "Ga", "Ga", "Ga", "Sb", "Sb", "Sb", "Sb", "Ga", "Ga", "Ga", "Ga", "Sb", "Sb", "Sb", "Sb", "Ga", "Ga", "Ga", "Ga", "Sb", "Sb", "Sb", "Sb", "N", "N", "N", "N", "N", "N", "N", "Ti", "Ti", "Ti", "Ti", "N", "N", "Ti", "Ti", "Ti", "Ti", "Ti", "Ti", "Ti", "Ti", "Ti", "Ti", "N", "N", "N", "N", "Ti", "Ti", "Ti", "Ti", "N", "N", "N", "N", "N", "N", "N", "N", "N", "N", "N", "N", "N", "N", "Ti", "Ti", "Ti", "Ti", "Ti", "Ti", "Ti", "Ti", "Ti", "N", "N", "N", "N", "N", "N", "N", "N", "N", "Ti", "Ti", "Ti", "Ti", "Ti", "Ti", "Ti", "Ti", "Ti", "N", "N", "N", "N", "N", "N", "N", "N", "N", "Ti", "Ti", "Ti", "Ti", "Ti", "Ti", "Ti", "Ti", "Ti"], "cartesian_positions_angstrom": [[2.172, 0.001, -18.189], [5.071, 0.001, -18.152], [7.946, 0.001, -18.153], [2.172, 5.779, -18.154], [2.172, 2.894, -18.154], [0.714, 1.456, -18.199], [0.714, 7.219, -18.198], [3.628, 7.219, -18.198], [3.628, 1.456, -18.198], [5.066, 5.779, -18.109], [5.066, 2.894, -18.109], [7.951, 5.779, -18.11], [7.951, 2.894, -18.11], [3.634, 4.338, -18.181], [0.707, 4.337, -18.18], [6.507, 1.468, -18.168], [6.507, 7.207, -18.167], [6.507, 4.338, -18.132], [2.172, 0.0, -16.188], [5.062, 0.0, -16.14], [7.954, 0.001, -16.14], [2.172, 5.786, -16.134], [2.171, 2.886, -16.133], [0.744, 4.338, -16.005], [3.601, 4.338, -16.005], [7.965, 5.79, -15.965], [5.05, 5.79, -15.966], [7.965, 2.883, -15.964], [5.051, 2.883, -15.964], [0.74, 1.427, -15.992], [0.74, 7.248, -15.992], [3.604, 1.427, -15.99], [3.605, 7.249, -15.991], [6.508, 7.239, -15.926], [6.508, 1.436, -15.924], [6.508, 4.338, -15.903], [8.577, 5.781, -13.008], [4.427, 5.78, -13.009], [4.43, 2.897, -13.007], [8.585, 2.898, -13.007], [2.172, 2.354, -11.6], [2.165, 6.322, -11.604], [6.502, 6.312, -11.425], [6.509, 2.371, -11.424], [2.169, 0.002, -10.24], [6.505, 8.677, -10.154], [2.169, 4.34, -9.83], [6.505, 4.341, -9.687], [0.019, 8.674, -8.586], [4.317, 0.002, -8.585], [4.299, 4.338, -8.293], [0.039, 4.339, -8.294], [4.326, 6.567, -6.902], [4.326, 2.109, -6.902], [0.011, 6.567, -6.902], [0.011, 2.109, -6.902], [6.504, 2.168, -5.366], [6.504, 6.504, -5.366], [2.168, 2.168, -5.366], [2.168, 6.504, -5.366], [6.504, 4.336, -3.833], [6.504, 8.672, -3.833], [2.168, 4.336, -3.833], [2.168, 8.672, -3.833], [0.0, 0.0, -2.3], [0.0, 4.336, -2.3], [4.336, 0.0, -2.3], [4.336, 4.336, -2.3], [0.0, 2.168, -0.766], [0.0, 6.504, -0.766], [4.336, 2.168, -0.766], [4.336, 6.504, -0.766], [2.168, 6.504, 0.766], [2.168, 2.168, 0.766], [6.504, 6.504, 0.766], [6.504, 2.168, 0.766], [2.168, 8.672, 2.3], [2.168, 4.336, 2.3], [6.504, 8.672, 2.3], [6.504, 4.336, 2.3], [4.336, 4.336, 3.833], [4.336, 0.0, 3.833], [0.0, 4.336, 3.833], [0.0, 0.0, 3.833], [4.336, 6.504, 5.366], [4.336, 2.168, 5.366], [0.0, 6.504, 5.366], [0.0, 2.168, 5.366], [6.504, 2.204, 6.816], [6.504, 6.47, 6.816], [2.168, 2.177, 7.005], [2.168, 6.489, 7.005], [6.502, 8.673, 8.195], [6.5, 4.337, 8.328], [2.169, 8.669, 8.598], [2.164, 4.333, 8.672], [8.493, -0.001, 9.905], [4.516, 8.671, 9.912], [4.497, 4.335, 10.078], [8.504, 4.335, 10.076], [7.949, 6.592, 11.484], [7.948, 2.076, 11.484], [5.06, 2.08, 11.487], [5.061, 6.588, 11.487], [6.508, 8.671, 14.38], [3.607, 8.671, 14.4], [0.737, 8.671, 14.401], [3.597, 2.902, 14.466], [3.597, 5.768, 14.467], [0.746, 5.768, 14.468], [0.746, 2.902, 14.468], [5.053, 7.213, 14.445], [5.054, 1.456, 14.445], [7.962, 1.456, 14.444], [7.961, 7.213, 14.445], [6.508, 2.906, 14.48], [6.508, 5.764, 14.482], [5.056, 4.334, 14.609], [7.959, 4.334, 14.609], [2.171, 7.224, 14.621], [2.172, 1.443, 14.621], [2.172, 4.334, 14.667], [6.506, 8.671, 16.605], [0.704, 8.67, 16.644], [3.636, 8.67, 16.646], [6.506, 5.797, 16.656], [6.506, 2.872, 16.656], [5.065, 7.227, 16.586], [5.065, 1.44, 16.586], [7.95, 1.44, 16.585], [7.95, 7.227, 16.585], [3.624, 2.878, 16.677], [0.716, 5.791, 16.676], [3.624, 5.791, 16.677], [0.716, 2.878, 16.676], [5.064, 4.334, 16.628], [7.95, 4.334, 16.628], [2.171, 1.436, 16.632], [2.171, 7.232, 16.632], [2.171, 4.334, 16.666], [3.618, 8.67, 18.803], [3.618, 5.781, 18.816], [3.618, 2.887, 18.815], [0.725, 8.67, 18.799], [0.725, 5.781, 18.812], [0.725, 2.887, 18.812], [6.507, 8.67, 18.783], [6.507, 5.781, 18.805], [6.507, 2.887, 18.805], [7.949, 7.228, 18.74], [7.95, 4.335, 18.753], [7.949, 1.443, 18.74], [5.062, 7.227, 18.742], [5.062, 4.335, 18.754], [5.062, 1.443, 18.742], [2.17, 7.227, 18.751], [2.17, 4.335, 18.773], [2.17, 1.443, 18.751], [2.174, 7.227, 20.941], [2.174, 4.334, 20.947], [2.174, 1.442, 20.942], [7.954, 7.227, 20.928], [7.954, 4.334, 20.929], [7.954, 1.442, 20.928], [5.063, 7.226, 20.936], [5.063, 4.334, 20.939], [5.063, 1.442, 20.936], [6.508, 5.782, 20.937], [6.508, 2.889, 20.937], [6.507, 8.671, 20.931], [3.618, 5.782, 20.941], [3.618, 2.889, 20.941], [3.618, 8.671, 20.944], [0.727, 5.782, 20.939], [0.726, 2.889, 20.939], [0.726, 8.671, 20.937], [0.729, 5.782, 23.061], [0.729, 2.889, 23.061], [0.729, 8.672, 23.064], [6.508, 5.782, 23.059], [6.508, 2.889, 23.059], [6.507, 8.672, 23.061], [3.619, 5.783, 23.075], [3.619, 2.888, 23.075], [3.619, 8.672, 23.086], [5.062, 4.337, 23.129], [5.061, 1.444, 23.135], [5.061, 7.23, 23.135], [2.174, 4.337, 23.129], [2.174, 1.444, 23.136], [2.174, 7.23, 23.136], [7.953, 4.337, 23.105], [7.953, 1.444, 23.122], [7.953, 7.23, 23.121]]}, "structure_relaxed_in_r2scan": {"lattice_angstrom": [[8.672, 0.0, 0.0], [0.0, 8.672, 0.0], [-2.89, 4.331, 43.433]], "species": ["N", "N", "N", "N", "N", "Ti", "Ti", "Ti", "Ti", "N", "N", "N", "N", "Ti", "Ti", "Ti", "Ti", "Ti", "Ti", "Ti", "Ti", "Ti", "Ti", "N", "N", "Ti", "Ti", "Ti", "Ti", "N", "N", "N", "N", "N", "N", "N", "Sb", "Sb", "Sb", "Sb", "Ga", "Ga", "Ga", "Ga", "Sb", "Sb", "Sb", "Sb", "Ga", "Ga", "Ga", "Ga", "Sb", "Sb", "Sb", "Sb", "Ga", "Ga", "Ga", "Ga", "Sb", "Sb", "Sb", "Sb", "Ga", "Ga", "Ga", "Ga", "Sb", "Sb", "Sb", "Sb", "Ga", "Ga", "Ga", "Ga", "Sb", "Sb", "Sb", "Sb", "Ga", "Ga", "Ga", "Ga", "Sb", "Sb", "Sb", "Sb", "Ga", "Ga", "Ga", "Ga", "Sb", "Sb", "Sb", "Sb", "Ga", "Ga", "Ga", "Ga", "Sb", "Sb", "Sb", "Sb", "N", "N", "N", "N", "N", "N", "N", "Ti", "Ti", "Ti", "Ti", "N", "N", "Ti", "Ti", "Ti", "Ti", "Ti", "Ti", "Ti", "Ti", "Ti", "Ti", "N", "N", "N", "N", "Ti", "Ti", "Ti", "Ti", "N", "N", "N", "N", "N", "N", "N", "N", "N", "N", "N", "N", "N", "N", "Ti", "Ti", "Ti", "Ti", "Ti", "Ti", "Ti", "Ti", "Ti", "N", "N", "N", "N", "N", "N", "N", "N", "N", "Ti", "Ti", "Ti", "Ti", "Ti", "Ti", "Ti", "Ti", "Ti", "N", "N", "N", "N", "N", "N", "N", "N", "N", "Ti", "Ti", "Ti", "Ti", "Ti", "Ti", "Ti", "Ti", "Ti"], "cartesian_positions_angstrom": [[2.168, 0.003, -18.2], [5.065, 0.004, -18.183], [7.944, 0.003, -18.182], [2.168, 5.78, -18.184], [2.168, 2.899, -18.184], [0.708, 1.463, -18.156], [0.708, 7.216, -18.156], [3.628, 7.218, -18.158], [3.628, 1.461, -18.158], [5.062, 5.783, -18.162], [5.061, 2.896, -18.162], [7.947, 5.783, -18.161], [7.947, 2.896, -18.161], [3.637, 4.34, -18.137], [0.697, 4.34, -18.136], [6.504, 1.474, -18.131], [6.504, 7.205, -18.131], [6.506, 4.34, -18.09], [2.168, 0.003, -16.158], [5.054, 0.003, -16.121], [7.953, 0.003, -16.122], [2.168, 5.799, -16.113], [2.168, 2.88, -16.114], [0.737, 4.34, -16.009], [3.599, 4.339, -16.01], [7.967, 5.798, -15.952], [5.042, 5.798, -15.953], [7.966, 2.88, -15.952], [5.042, 2.881, -15.953], [0.733, 1.434, -15.995], [0.733, 7.244, -15.994], [3.603, 1.435, -15.998], [3.603, 7.244, -15.997], [6.504, 7.239, -15.946], [6.504, 1.44, -15.946], [6.504, 4.339, -15.914], [8.561, 5.774, -13.024], [4.445, 5.775, -13.025], [4.446, 2.902, -13.025], [8.561, 2.902, -13.024], [2.167, 2.349, -11.646], [2.167, 6.326, -11.645], [6.503, 6.326, -11.423], [6.503, 2.349, -11.423], [2.168, 0.002, -10.252], [6.503, 8.674, -10.125], [2.168, 4.337, -9.88], [6.503, 4.337, -9.711], [0.029, 8.673, -8.586], [4.306, 0.001, -8.586], [4.293, 4.337, -8.316], [0.042, 4.337, -8.316], [4.321, 6.564, -6.91], [4.321, 2.109, -6.91], [0.015, 6.564, -6.91], [0.015, 2.109, -6.91], [6.504, 2.168, -5.366], [6.504, 6.504, -5.366], [2.168, 2.168, -5.366], [2.168, 6.504, -5.366], [6.504, 4.336, -3.833], [6.504, 8.672, -3.833], [2.168, 4.336, -3.833], [2.168, 8.672, -3.833], [0.0, 0.0, -2.3], [0.0, 4.336, -2.3], [4.336, 0.0, -2.3], [4.336, 4.336, -2.3], [0.0, 2.168, -0.766], [0.0, 6.504, -0.766], [4.336, 2.168, -0.766], [4.336, 6.504, -0.766], [2.168, 6.504, 0.766], [2.168, 2.168, 0.766], [6.504, 6.504, 0.766], [6.504, 2.168, 0.766], [2.168, 8.672, 2.3], [2.168, 4.336, 2.3], [6.504, 8.672, 2.3], [6.504, 4.336, 2.3], [4.336, 4.336, 3.833], [4.336, 0.0, 3.833], [0.0, 4.336, 3.833], [0.0, 0.0, 3.833], [4.336, 6.504, 5.366], [4.336, 2.168, 5.366], [0.0, 6.504, 5.366], [0.0, 2.168, 5.366], [6.504, 2.205, 6.828], [6.504, 6.466, 6.828], [2.168, 2.191, 6.996], [2.168, 6.481, 6.996], [6.505, 8.672, 8.214], [6.505, 4.336, 8.369], [2.168, 8.672, 8.56], [2.169, 4.336, 8.674], [8.515, -0.0, 9.896], [4.494, 8.672, 9.896], [4.495, 4.336, 10.108], [8.515, 4.336, 10.108], [7.944, 6.611, 11.488], [7.944, 2.06, 11.489], [5.066, 2.06, 11.489], [5.066, 6.612, 11.489], [6.505, 8.67, 14.375], [3.606, 8.67, 14.407], [0.734, 8.67, 14.406], [3.601, 2.9, 14.46], [3.601, 5.769, 14.46], [0.739, 5.769, 14.46], [0.739, 2.899, 14.46], [5.048, 7.208, 14.414], [5.048, 1.461, 14.414], [7.964, 1.462, 14.416], [7.964, 7.207, 14.416], [6.506, 2.904, 14.473], [6.506, 5.765, 14.473], [5.047, 4.334, 14.578], [7.965, 4.334, 14.576], [2.169, 7.22, 14.583], [2.169, 1.448, 14.584], [2.169, 4.334, 14.621], [6.504, 8.67, 16.551], [0.701, 8.67, 16.59], [3.641, 8.67, 16.591], [6.506, 5.806, 16.601], [6.506, 2.863, 16.601], [5.063, 7.228, 16.624], [5.063, 1.441, 16.624], [7.949, 1.44, 16.624], [7.949, 7.228, 16.624], [3.628, 2.871, 16.62], [0.712, 5.795, 16.62], [3.628, 5.797, 16.62], [0.712, 2.874, 16.62], [5.065, 4.334, 16.646], [7.946, 4.334, 16.647], [2.17, 1.437, 16.645], [2.17, 7.231, 16.645], [2.17, 4.334, 16.663], [3.618, 8.67, 18.765], [3.617, 5.782, 18.774], [3.617, 2.886, 18.774], [0.721, 8.67, 18.762], [0.722, 5.781, 18.773], [0.722, 2.887, 18.773], [6.505, 8.67, 18.76], [6.506, 5.782, 18.768], [6.506, 2.886, 18.768], [7.948, 7.229, 18.861], [7.949, 4.334, 18.849], [7.948, 1.44, 18.861], [5.064, 7.227, 18.866], [5.062, 4.334, 18.838], [5.064, 1.441, 18.867], [2.169, 7.226, 18.84], [2.17, 4.334, 18.85], [2.169, 1.443, 18.84], [2.17, 7.225, 20.938], [2.168, 4.334, 20.948], [2.17, 1.444, 20.938], [7.95, 7.225, 20.954], [7.952, 4.334, 20.95], [7.95, 1.443, 20.954], [5.06, 7.227, 20.948], [5.06, 4.334, 20.951], [5.06, 1.442, 20.948], [6.505, 5.777, 20.942], [6.505, 2.892, 20.941], [6.508, 8.67, 20.945], [3.615, 5.776, 20.951], [3.615, 2.892, 20.95], [3.61, 8.67, 20.953], [0.724, 5.781, 20.948], [0.724, 2.888, 20.947], [0.725, 8.67, 20.951], [0.726, 5.781, 23.123], [0.726, 2.888, 23.123], [0.727, 8.67, 23.127], [6.503, 5.782, 23.122], [6.503, 2.886, 23.122], [6.502, 8.67, 23.124], [3.614, 5.782, 23.134], [3.614, 2.886, 23.134], [3.615, 8.67, 23.136], [5.059, 4.334, 23.063], [5.056, 1.441, 23.029], [5.056, 7.227, 23.028], [2.171, 4.334, 23.05], [2.172, 1.439, 23.032], [2.173, 7.229, 23.032], [7.95, 4.334, 23.046], [7.952, 1.442, 23.052], [7.952, 7.226, 23.052]]}}], "notes_on_the_results": {"notes": ["in cells 1 and 2 the two interfaces together are rich in the semiconductor's anions, as the search could choose among a face's endings and add atoms; a real contact with fewer to draw on could have another barrier", "the search could add or remove atoms at the chemical potentials given, as if from a reservoir, and the interface energy includes what that gained; had the two crystals been their only source, with pure elements left over, the same cells would give 1.46 J/m², or less if those elements reacted in turn", "the calculated gap is 0.2 to 0.4 eV narrower than the measured one"]}, "run_times": ["structure search with the learned potential PET-MAD, 4 runs (90 to 194 atoms): 525 to 916 s each on 16 vCPUs (AMD EPYC).", "r²SCAN relaxation in our DFT code, 2 runs (90 to 194 atoms): 147 to 439 s each on 16 vCPUs (AMD EPYC, Intel Xeon).", "r²SCAN single point in our DFT code (90 atoms): 203 s on 16 vCPUs (Intel Xeon).", "r²SCAN single point in our DFT code (194 atoms): 219 s on 60 vCPUs (Intel Xeon)."]}